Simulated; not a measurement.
{"title": "The residual resistivity of Zr4Al3 (space group P6/mmm) with vacancies on sites of Zr, 6.2 for each 100 of all its sites, which is 11% of its Zr sites", "composition, at.%": {"Zr": 54.3, "Al": 45.7}, "the perfect crystal": "Zr4Al3 (space group P6/mmm), P6/mmm (191)", "series": ["The residual resistivity of Zr4Al3 (space group P6/mmm) with vacancies on sites of Zr", "The residual resistivity of Zr4Al3 (space group P6/mmm) with defects, about 6 for each 100 of all the crystal's sites", "The residual resistivity of aluminides with vacancies on sites of the other element, about 6 for each 100 of all the crystal's sites"], "method": "The Kubo–Greenwood formula, summed by our own script on the levels and velocities of plane-wave PAW DFT in VASP 6.6.1, in PBEsol, r²SCAN and LDA, all on structures that PBEsol relaxed at 400 eV on 2×2×2 k-points. Each method has one self-consistent run on each cell, on 8 other inequivalent k-points, at 400 eV, with a Gaussian smearing of 0.1 eV and the PBE PAW datasets Al and Zr_sv. The moments are collinear and began parallel, but were free to turn over, and no other magnetic order was tried. Each spin's resistivity is fitted alone, and the two are combined in parallel, as if no spin flipped. PBEsol comes first, since r²SCAN tends to overestimate metals' moments. Since weak moments are easily lost, each run's charge first settled without spin, and moments of 1.2 μB on each Zr then had 20 steps of plain mixing, before Pulay's. The atoms' relaxation had no spin. The perfect crystal was run without spin. A periodic cell conducts perfectly by itself, so each one's conductivity, as a mean over directions, was summed with an added scattering rate η of 0.1 to 0.5 eV (a Lorentzian's half width), and fitted to 1/(ρ + aη) + cη. The result is the cells' mean ρ, and the extrapolation is our own. The atoms are at rest, so it leaves out phonons, as well as grain boundaries, surfaces, spin–orbit coupling and localisation beyond the cell.", "structures found by": "Three supercells of different shapes each had 120 Zr and 90 Al sites. In each, 13 random Zr atoms were taken out. Each cell was shaken and relaxed on the learned potential PET-MAD, and PBEsol then relaxed its atoms and its cell. The disorder is frozen in, and wasn't annealed. We didn't calculate whether the crystal would hold so much, or would hold it in this form, so a real film may instead have other defects, clusters or a second phase.", "our tests": "We compared about 680 of our results with about 3 defects for each 100 sites, in PBEsol, with the dilute limit by another method and program, which they needn't match exactly. In hosts with ample carriers, about 530 defects with no spin gave a median of 0.99 times that limit, with four fifths between 0.78 and 1.22 times, and all between 0.3 and 2.5. Another 70 weak scatterers, whose limit is under 5 µΩ·cm, gave 0.8 to 2.3 times, and 34 that were run with spin 0.2 to 1.9. In semimetals and other hosts with few carriers, 46 gave 0.1 to 3.3 times. That leaves out the cases that we call unresolved and ten whose guests lay in another place, and no larger amount was compared. The functionals share these errors, so their spread is no bound on them.", "lab check": "This method narrowly passed its lab check on crystals. r²SCAN (or PBEsol, for three with moments) was off by a factor of 1.32 on average, where our limit for passing is 1.35, against the measured residual resistivities of 21 crystals with 2 to 26% of vacancies or solutes. It gave 0.6 to 1.3 times the measured value, but 3.5 times for one nitride whose perfect crystal is unstable. It put in the right order all ten pairs that differ only in amount, and whose measured values differ by over 20%. None had interstitials or exchanged atoms, and none was of NiAl, TiN, Ru, Mo, Rh or Ir.", "doubts": ["Its moments began parallel, and its electrons' spins never flip. Unaligned moments or spin–orbit coupling could raise the value. r²SCAN tends to overestimate metals' moments.", "Some of these results are doubtful; see the notes after them."], "results": {"PBEsol": {"the residual resistivity, in µΩ·cm": 122, "the same from each cell alone, µΩ·cm": [133, 120, 113], "the same from η of 0.2 to 0.6 eV, µΩ·cm": 125, "the same for each spin alone, along the starting moments and against them, as a mean over the cells with spin, µΩ·cm": [240, 240], "the same for the perfect crystal, which should give zero, µΩ·cm": 5.9, "states at the Fermi level, per eV and atom": 0.69, "the perfect crystal's states there": 0.54, "mean and largest size of an atom's moment, μB": [0.0, 0.02], "each cell's net moment and the sum of its atoms' moments' sizes, μB": [[0.0, 0.0], [0.0, 0.0], [0.0, 0.0]]}, "r²SCAN": {"the residual resistivity, in µΩ·cm": 155, "the same from each cell alone, µΩ·cm": [158, 157, 151], "the same from η of 0.2 to 0.6 eV, µΩ·cm": 155, "the same for each spin alone, along the starting moments and against them, as a mean over the cells with spin, µΩ·cm": [310, 310], "the same for the perfect crystal, which should give zero, µΩ·cm": 4.9, "states at the Fermi level, per eV and atom": 0.58, "the perfect crystal's states there": 0.46, "mean and largest size of an atom's moment, μB": [0.03, 0.44], "each cell's net moment and the sum of its atoms' moments' sizes, μB": [[-1.2, 4.5], [-0.6, 5.2], [-2.6, 5.5]]}, "LDA": {"the residual resistivity, in µΩ·cm": 120, "the same from each cell alone, µΩ·cm": [131, 118, 111], "the same from η of 0.2 to 0.6 eV, µΩ·cm": 123, "the same for each spin alone, along the starting moments and against them, as a mean over the cells with spin, µΩ·cm": [240, 240], "the same for the perfect crystal, which should give zero, µΩ·cm": 5.9, "states at the Fermi level, per eV and atom": 0.69, "the perfect crystal's states there": 0.55, "mean and largest size of an atom's moment, μB": [0.0, 0.0], "each cell's net moment and the sum of its atoms' moments' sizes, μB": [[0.0, 0.0], [0.0, 0.0], [0.0, 0.0]]}}, "the methods' range, as % of their mean": 26, "the resistivity over the number of defects for each 100 of all the sites, µΩ·cm": {"PBEsol": 20, "r²SCAN": 25, "LDA": 19}, "each element's rough share of the states at the Fermi level within the atoms' spheres, in PBEsol, %": {"Zr": 95, "Al": 5}, "the relaxed cells, in PBEsol": {"density, g/cm³": 5.14, "the perfect crystal's density, g/cm³": 5.49, "swelling over the perfect crystal with as many sites, % by volume (unsure by 0.5 points or more)": -2.6, "the largest principal strain of any cell against the perfect crystal, at equal volumes, % (unsure by up to 2 points)": 2.2, "rms move of the atoms from their sites, Å": 0.28, "shortest and typical distance from an atom of the first element to the nearest of the second, Å": {"Al–Al": [2.59, 2.67], "Al–Zr": [2.75, 2.95], "Zr–Zr": [2.49, 3.03]}}, "the first cell": {"vectors, Å": [[-13.51, 4.688, 0.028], [2.722, 4.654, -15.51], [-8.088, -14.043, -5.18]], "atoms, Å": [["Al", -17.54, -7.03, -5.3], ["Al", -13.53, -9.3, -5.31], ["Al", -14.86, -7.01, -5.45], ["Al", -12.1, -7.07, -10.32], ["Al", -8.07, -9.36, -10.43], ["Al", -9.4, -7.03, -10.39], ["Al", -12.17, -7.0, -5.28], ["Al", -8.1, -9.37, -5.25], ["Al", -9.47, -7.02, -5.18], ["Al", -14.8, -2.39, -15.49], ["Al", -10.82, -4.72, -15.53], ["Al", -12.15, -2.39, -15.52], ["Al", -14.87, -2.31, -10.34], ["Al", -10.7, -4.7, -10.36], ["Al", -12.08, -2.31, -10.34], ["Al", -14.87, -2.38, -5.24], ["Al", -10.84, -4.71, -5.2], ["Al", -12.18, -2.4, -5.22], ["Al", -6.71, -7.06, -15.58], ["Al", -16.11, -4.71, -15.39], ["Al", -17.51, -2.35, -15.53], ["Al", -6.73, -7.02, -10.4], ["Al", -16.21, -4.69, -10.22], ["Al", -4.05, -7.0, -10.36], ["Al", -6.77, -7.02, -5.18], ["Al", -16.21, -4.68, -5.28], ["Al", -4.07, -7.04, -5.21], ["Al", -9.46, -2.39, -15.55], ["Al", -5.36, -4.72, -15.57], ["Al", -6.75, -2.41, -15.56], ["Al", -9.37, -2.36, -10.35], ["Al", -5.37, -4.67, -10.44], ["Al", -6.7, -2.34, -10.43], ["Al", -9.45, -2.38, -5.14], ["Al", -5.46, -4.69, -5.08], ["Al", -6.77, -2.36, -5.06], ["Al", -12.14, 2.33, -15.47], ["Al", -8.16, -0.02, -15.51], ["Al", -9.48, 2.34, -15.5], ["Al", -12.08, 2.28, -10.26], ["Al", -8.03, -0.02, -10.39], ["Al", -9.37, 2.34, -10.29], ["Al", -12.22, 2.3, -5.24], ["Al", -8.08, -0.05, -5.12], ["Al", -9.52, 2.23, -5.2], ["Al", -4.0, -2.39, -15.5], ["Al", -13.47, -0.04, -15.5], ["Al", -14.81, 2.32, -15.47], ["Al", -4.07, -2.32, -10.44], ["Al", -13.48, -0.02, -10.33], ["Al", -1.36, -2.39, -10.31], ["Al", -4.1, -2.37, -5.14], ["Al", -13.54, -0.04, -5.2], ["Al", -1.4, -2.38, -5.26], ["Al", -6.81, 2.4, -15.49], ["Al", -2.6, -0.01, -15.45], ["Al", -4.0, 2.38, -15.51], ["Al", -6.7, 2.33, -10.4], ["Al", -2.74, 0.0, -10.4], ["Al", -4.03, 2.33, -10.47], ["Al", -6.71, 2.28, -5.17], ["Al", -2.72, -0.02, -5.24], ["Al", -4.05, 2.38, -5.23], ["Al", -9.46, 7.03, -15.52], ["Al", -5.45, 4.74, -15.59], ["Al", -6.76, 7.07, -15.6], ["Al", -17.43, -7.03, -15.41], ["Al", -5.37, 4.67, -10.38], ["Al", -14.78, -7.03, -15.41], ["Al", -17.55, -6.96, -10.19], ["Al", -13.51, -9.21, -10.81], ["Al", -14.77, -7.12, -9.24], ["Al", -1.28, 2.34, -15.54], ["Al", -10.82, 4.68, -15.46], ["Al", 1.37, 2.33, -15.52], ["Al", -1.32, 2.34, -10.34], ["Al", -10.68, 4.68, -10.21], ["Al", -12.07, 7.03, -10.26], ["Al", -1.34, 2.31, -5.31], ["Al", -10.94, 4.65, -5.25], ["Al", -6.75, -11.71, -10.45], ["Al", -9.44, -11.69, -5.28], ["Al", -18.89, -9.33, -5.27], ["Al", -6.74, -11.7, -5.26], ["Al", -14.89, -11.57, -5.4], ["Al", 0.02, 4.69, -15.66], ["Al", -12.17, -11.64, -5.39], ["Al", -12.12, -7.03, -15.58], ["Al", -8.05, -9.38, -15.62], ["Al", -9.44, -7.06, -15.59], ["Zr", -13.48, -4.63, -19.54], ["Zr", -13.48, -4.7, -16.85], ["Zr", -13.47, -1.61, -18.19], ["Zr", -10.8, -3.15, -18.2], ["Zr", -10.71, -9.38, -9.14], ["Zr", -10.74, -9.34, -6.59], ["Zr", -10.73, -6.23, -7.81], ["Zr", -8.11, -7.8, -7.78], ["Zr", -8.12, -4.72, -19.43], ["Zr", -8.15, -4.78, -16.92], ["Zr", -8.11, -1.58, -18.1], ["Zr", -13.45, -4.69, -13.87], ["Zr", -13.48, -4.72, -10.61], ["Zr", -13.49, -1.58, -12.88], ["Zr", -10.82, -3.16, -12.91], ["Zr", -13.58, -4.75, -7.22], ["Zr", -13.51, -1.59, -7.78], ["Zr", -10.73, -3.14, -7.79], ["Zr", -13.53, -4.74, -4.08], ["Zr", -10.8, -0.05, -16.94], ["Zr", -13.53, -1.58, -2.6], ["Zr", -10.82, -3.17, -2.57], ["Zr", -18.88, -4.72, -14.19], ["Zr", -18.88, -4.71, -11.65], ["Zr", -5.34, -6.28, -12.96], ["Zr", -5.46, -9.33, -9.06], ["Zr", -5.42, -9.4, -6.55], ["Zr", -16.23, -3.07, -7.8], ["Zr", -18.87, -4.69, -3.89], ["Zr", -16.11, -0.08, -16.85], ["Zr", -5.4, -6.26, -2.53], ["Zr", -13.49, 1.52, -18.1], ["Zr", -8.07, -4.72, -14.23], ["Zr", -8.03, -4.7, -11.68], ["Zr", -8.13, -1.58, -12.97], ["Zr", -5.37, -3.15, -13.01], ["Zr", -8.1, -4.73, -8.96], ["Zr", -8.22, -4.71, -6.41], ["Zr", -7.99, -1.6, -7.74], ["Zr", -8.09, -4.67, -3.62], ["Zr", -5.38, 0.04, -16.13], ["Zr", -8.17, -1.59, -2.52], ["Zr", -5.43, -3.18, -2.53], ["Zr", -10.8, -0.04, -14.19], ["Zr", -10.77, -0.03, -11.69], ["Zr", -10.8, 3.16, -12.83], ["Zr", -8.11, 1.6, -12.94], ["Zr", -10.73, -0.03, -9.01], ["Zr", -10.8, -0.07, -6.52], ["Zr", -10.71, 3.07, -7.73], ["Zr", -8.02, 1.46, -7.73], ["Zr", -10.83, -0.05, -3.84], ["Zr", -10.86, 0.04, -1.34], ["Zr", -10.88, 3.14, -2.69], ["Zr", -8.18, 1.65, -2.68], ["Zr", -2.68, -4.67, -14.22], ["Zr", -2.71, -4.63, -11.69], ["Zr", -2.58, -1.54, -12.91], ["Zr", -13.47, 1.54, -12.86], ["Zr", -16.13, -0.04, -9.02], ["Zr", -16.2, -0.06, -6.5], ["Zr", -2.87, -1.62, -7.79], ["Zr", -13.54, 1.5, -7.77], ["Zr", -2.77, -4.72, -3.85], ["Zr", 0.02, -0.03, -16.81], ["Zr", -2.68, -1.56, -2.62], ["Zr", -13.54, 1.56, -2.63], ["Zr", -5.29, 0.06, -12.51], ["Zr", -5.34, 3.2, -13.03], ["Zr", -2.54, 1.65, -12.96], ["Zr", -5.36, 0.04, -9.18], ["Zr", -5.4, 0.03, -6.31], ["Zr", -5.37, 2.96, -7.82], ["Zr", -2.79, 1.49, -7.82], ["Zr", -5.47, 0.15, -2.82], ["Zr", -13.53, -10.67, -7.97], ["Zr", -2.69, 1.61, -2.73], ["Zr", -8.13, 4.71, -14.12], ["Zr", -8.06, 4.7, -11.55], ["Zr", -16.17, -6.25, -18.09], ["Zr", -5.38, 6.27, -12.99], ["Zr", -8.01, 4.65, -8.56], ["Zr", -8.17, 4.67, -5.33], ["Zr", -15.9, -6.42, -12.58], ["Zr", -16.26, -9.23, -7.15], ["Zr", -13.46, 4.63, -13.96], ["Zr", -13.45, 4.63, -11.05], ["Zr", -10.78, 6.24, -12.82], ["Zr", -13.49, 4.62, -7.43], ["Zr", -8.05, -10.91, -13.03], ["Zr", -10.58, 6.26, -7.65], ["Zr", -0.04, -0.03, -4.13], ["Zr", -0.02, 0.0, -1.46], ["Zr", -8.1, -10.94, -7.88], ["Zr", -19.02, -7.83, -7.86], ["Zr", -18.83, -4.65, -19.38], ["Zr", -18.78, -4.63, -16.84], ["Zr", -5.38, -6.27, -18.18], ["Zr", -16.16, -3.15, -18.11], ["Zr", -2.74, 4.75, -14.72], ["Zr", -2.72, 4.72, -11.86], ["Zr", -10.79, -6.29, -18.26], ["Zr", -8.1, -7.83, -18.24], ["Zr", -10.73, -9.4, -14.31], ["Zr", -10.71, -9.4, -11.78], ["Zr", -10.81, -6.28, -12.94], ["Zr", -8.09, -7.81, -13.0]]}, "notes_on_the_results": {"doubts": ["In the relaxation up to 10 of a cell's atoms on sites moved by over 0.6 Å, so many of its defects may have changed their form, and the name says only how they began."]}, "run_times": ["relaxations with the learned potential PET-MAD, and not DFT, 4 runs (197 to 210 atoms): 38 to 1,358 s each on 4 vCPUs (AMD EPYC, Intel Xeon).", "PBEsol relaxation, in VASP, 13 runs (197 to 210 atoms): 1,059 to 13,004 s each on 32 vCPUs (AMD EPYC, Intel Xeon).", "r²SCAN single point with optical matrix elements, in VASP, 6 runs (197 to 210 atoms): 3,980 to 20,698 s each on 32 vCPUs (AMD EPYC, Intel Xeon).", "PBEsol single point with optical matrix elements, in VASP, 6 runs (197 to 210 atoms): 3,060 to 17,074 s each on 32 vCPUs (AMD EPYC, Intel Xeon).", "LDA single point with optical matrix elements, in VASP, 6 runs (197 to 210 atoms): 2,971 to 8,673 s each on 32 vCPUs (AMD EPYC, Intel Xeon)."]}